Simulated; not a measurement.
{"formula": "Bi2AsS2", "space_group": "C2/m", "property": "point defect", "of": {"defect": "F on S's site", "site": ["S", "4i", 0.3317, 0, 0.4211]}, "method": {"name": "HSE06 supercell at one k-point, with the atoms held where r²SCAN+rVV10 left them after a search in PBEsol, and corrected for its size", "program": "VASP 6.6.1, with our DFT code for the band gap and the permittivities, and pydefect 0.10.1 for the correction", "known_error": "Twenty donors' levels were 0.13 eV from measured ones on average, but the eight deeper than 0.1 eV were 0.3 off and the worst 1.2."}, "notes": ["Only the nearest neighbours are listed, so longer bonds may be left out.", "A shallow level's depth isn't the hybrid's own, since the model takes its mass and permittivity from the study in r²SCAN.", "The remaining notes are on the crystal's structure and ground state.", "Without spin–orbit coupling, the gap in r²SCAN+rVV10 of a compound of Pb, Bi or Po can be far wider than the real one, as it is in PbTe and Bi₂Te₃.", "With spin–orbit coupling a gap in r²SCAN+rVV10 is usually too narrow, so it needn't be nearer the real one than the gap without."], "caution": "Some of these results are doubtful; see the notes after them.", "values": {"host_band_gap_eV": 0.68, "stable_charges": [1, 0], "transition_levels": [{"charges": "+1/0", "above_valence_band_eV": 0.68, "below_conduction_band_eV": 0.0, "kind": "shallow donor"}]}, "structure": {"cell": {"a": 10.841, "b": 4.057, "c": 12.699, "beta": 112.94}, "sites": [["Bi", "4i", 0.087, 0, 0.3975], ["Bi", "4i", 0.2736, 0, 0.8331], ["As", "4i", 0.1152, 0, 0.0088], ["S", "4i", 0.3317, 0, 0.4211], ["S", "4i", 0.4737, 0, 0.7634]], "relaxed_in": "r²SCAN+rVV10", "starting_structure": "a calculated one, made by putting other elements into a structure from the Materials Project or the Crystallography Open Database and relaxing it with the learned potential PET-OMat"}, "ground_state": {"method": "r²SCAN+rVV10", "program": "our DFT code", "energy_above_hull_meV_per_atom": 15, "magnetic_order": "none"}, "notes_on_the_results": {"notes": ["Charges from +1 to −1 were calculated, in a supercell of 50 atoms whose images lie 10.8 Å apart. There, at one mean-value k-point, away from Γ, VASP relaxed twelve defect structures with PBEsol, and then, with r²SCAN+rVV10, the best at each charge that the defect held. A relaxation stops, often at its first step in the second functional, once it is predicted to gain under 4 meV more in the first or 8 meV in the second, and that gain is counted. One that runs out of steps may have up to 50 meV left. The size correction (after Kumagai and Oba) uses a static permittivity of 17 to 65 by axis, from our DFT code's perturbation theory with r²SCAN. That functional gives this crystal a direct gap of only 0.53 eV, so the permittivity is a rough one, from a coarse k-mesh that avoids the points of high symmetry. Of two sites it is on the one that is lowest at a charge of +1, by 0.01 eV in PBEsol. Its other charges were started only there, and on another site its levels may differ.", "VASP then ran HSE06 on three of the defect's structures and on the perfect cell, with the atoms held. Those are the states that were stable in r²SCAN or might become so, and the hybrid hasn't tested any other charge. The valence-band top is the perfect cell's highest level, moved by r²SCAN's step from its k-point to the true top, and the gap of 0.7 eV is HSE06's by our DFT code. Spin–orbit coupling is left out, and may narrow that gap by up to about 1 eV.", "As the Fermi level rises through the gap, the defect's charge goes from +1 to 0. (+1/0) is shallow: no deeper state of its electron was found, and a hydrogen-like model with a calculated band mass of 0.28 free-electron masses binds it by under 0.01 eV. No negative state was found to be stable in the gap (though the crossing (+1/−1) lies only 0.04 eV inside the conduction band).", "Counting from the valence-band top, the study from r²SCAN+rVV10's energies, in the same gap, has (+1/−1) at 0.62 eV.", "At a charge of +1, it has 3 Bi at 2.17 to 2.86 Å, where S had 3 Bi at 2.55 to 2.94 Å, and lies 0.7 Å off the site."]}, "run_times": {"this_property": ["Our DFT code, r²SCAN single point, 2 runs (10 atoms): 8 s (36 k-points) and 12 s (180 k-points) on 4 vCPUs (Intel Xeon).", "Our DFT code, r²SCAN single point with band energies, 3 runs (10 atoms): from 14 s (100 k-points, bands at 4 k-points) to 22 s (108 k-points, bands at 39 k-points) on 4 vCPUs, summing to 58 s.", "Our DFT code, HSE06 single point with band energies (10 atoms, 100 k-points, bands at 5 k-points): 4.3 min on 16 vCPUs (AMD EPYC).", "Our DFT code, r²SCAN DFPT permittivity and Born charges with their ground state (10 atoms, 40 k-points): 2.0 min on 16 vCPUs (AMD EPYC).", "Our DFT code, r²SCAN DFPT Γ-point phonons with their ground state (10 atoms, 40 k-points): 7.0 min on 16 vCPUs (AMD EPYC).", "pydefect, finite-size charge corrections, 13 runs: 2 to 4 s each on 4 vCPUs (AMD EPYC), summing to 32 s.", "Its runs, timed or not, include those on the perfect crystal, and the semilocal search for the defect's structures."]}}